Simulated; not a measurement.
{"formula": "FeGe(OH)6", "space_group": "P-1", "property": "relaxed structure and ground state", "method": {"name": "vdW-DF2", "program": "VASP 6.6.1", "in_general": "The crystal is relaxed with density functional theory in VASP, a plane-wave PAW code, using vdW-DF2, a nonlocal van der Waals functional, with spin. DFT starts from a learned potential's guess (PET-MAD or PET-OMat) where that lies near the starting structure, and from the starting structure too where the guess goes far. A few collinear magnetic orders are tried wherever a moment survives, and the relaxation keeps the starting symmetry unless such an order lowers it. All this is at 0 K, for perfectly ordered crystals, without zero-point energy, spin–orbit coupling or a Hubbard U. VASP gives the energies, forces and stresses, and our own optimiser moves the atoms and the cell, with the stress corrected for the finite cutoff.", "caveats": ["This functional's exchange is a GGA's, which makes a magnetic insulator's gap far too narrow, or closes it. In our test rev-vdW-DF2 gave NiCl₂ 1.0 eV, where HSE06 gave 4.2.", "The real crystal is in P4₂/n, with its H disordered. This is an ordered model of it."]}, "notes": ["This functional's exchange is a GGA's, which makes a magnetic insulator's gap far too narrow, or closes it. In our test rev-vdW-DF2 gave NiCl₂ 1.0 eV, where HSE06 gave 4.2."], "structure": {"cell": {"a": 7.684, "b": 7.764, "c": 7.788, "alpha": 90.18, "beta": 90.28, "gamma": 90.33}, "sites": [["Fe", "1a", 0, 0, 0], ["Fe", "1e", 0.5, 0.5, 0], ["Fe", "1f", 0.5, 0, 0.5], ["Fe", "1g", 0, 0.5, 0.5], ["Ge", "1b", 0, 0, 0.5], ["Ge", "1c", 0, 0.5, 0], ["Ge", "1d", 0.5, 0, 0], ["Ge", "1h", 0.5, 0.5, 0.5], ["O", "2i", 0.0569, 0.4286, 0.7657], ["O", "2i", 0.0719, 0.0723, 0.7316], ["O", "2i", 0.08, 0.7362, 0.94], ["O", "2i", 0.084, 0.7645, 0.5503], ["O", "2i", 0.2345, 0.0645, 0.4206], ["O", "2i", 0.238, 0.4376, 0.0738], ["O", "2i", 0.2623, 0.0787, 0.0581], ["O", "2i", 0.2654, 0.4244, 0.4305], ["O", "2i", 0.4156, 0.5528, 0.7341], ["O", "2i", 0.4214, 0.9434, 0.7633], ["O", "2i", 0.4311, 0.7669, 0.0706], ["O", "2i", 0.44, 0.7354, 0.4315], ["H", "2i", 0.0636, 0.3009, 0.7596], ["H", "2i", 0.0921, 0.7385, 0.8143], ["H", "2i", 0.1951, 0.0383, 0.74], ["H", "2i", 0.2052, 0.762, 0.5097], ["H", "2i", 0.2381, 0.0575, 0.294], ["H", "2i", 0.24, 0.4411, 0.2011], ["H", "2i", 0.2606, 0.2064, 0.0557], ["H", "2i", 0.2623, 0.2974, 0.4375], ["H", "2i", 0.2946, 0.5108, 0.7357], ["H", "2i", 0.3059, 0.7585, 0.0414], ["H", "2i", 0.4065, 0.8174, 0.7606], ["H", "2i", 0.4372, 0.7377, 0.3049]], "relaxed_in": "vdW-DF2", "starting_structure": "one from the Crystallography Open Database (Ross et al., American Mineralogist, 1988), to which we added H by geometry", "before_relaxation": {"space_group": "P1", "cell": {"a": 7.488, "b": 7.594, "c": 7.594, "alpha": 90, "beta": 90, "gamma": 90}, "sites": [["Fe", "1a", 0, 0, 0], ["Fe", "1a", 0, 0.5, 0.5], ["Fe", "1a", 0.5, 0, 0.5], ["Fe", "1a", 0.5, 0.5, 0], ["Ge", "1a", 0, 0, 0.5], ["Ge", "1a", 0, 0.5, 0], ["Ge", "1a", 0.5, 0, 0], ["Ge", "1a", 0.5, 0.5, 0.5], ["O", "1a", 0.065, 0.073, 0.268], ["O", "1a", 0.065, 0.427, 0.232], ["O", "1a", 0.083, 0.733, 0.057], ["O", "1a", 0.083, 0.767, 0.443], ["O", "1a", 0.233, 0.063, 0.579], ["O", "1a", 0.233, 0.437, 0.921], ["O", "1a", 0.267, 0.079, 0.937], ["O", "1a", 0.267, 0.421, 0.563], ["O", "1a", 0.417, 0.557, 0.267], ["O", "1a", 0.417, 0.943, 0.233], ["O", "1a", 0.435, 0.732, 0.573], ["O", "1a", 0.435, 0.768, 0.927], ["O", "1a", 0.565, 0.232, 0.073], ["O", "1a", 0.565, 0.268, 0.427], ["O", "1a", 0.583, 0.057, 0.767], ["O", "1a", 0.583, 0.443, 0.733], ["O", "1a", 0.733, 0.579, 0.437], ["O", "1a", 0.733, 0.921, 0.063], ["O", "1a", 0.767, 0.563, 0.079], ["O", "1a", 0.767, 0.937, 0.421], ["O", "1a", 0.917, 0.233, 0.557], ["O", "1a", 0.917, 0.267, 0.943], ["O", "1a", 0.935, 0.573, 0.768], ["O", "1a", 0.935, 0.927, 0.732], ["H", "1a", 0.0227, 0.1965, 0.2717], ["H", "1a", 0.098, 0.7688, 0.3135], ["H", "1a", 0.1963, 0.4359, 0.2196], ["H", "1a", 0.2124, 0.7271, 0.0308], ["H", "1a", 0.216, 0.0491, 0.7075], ["H", "1a", 0.2178, 0.462, 0.7939], ["H", "1a", 0.2824, 0.2997, 0.5176], ["H", "1a", 0.2879, 0.2068, 0.9522], ["H", "1a", 0.2896, 0.9767, 0.2244], ["H", "1a", 0.303, 0.7289, 0.5668], ["H", "1a", 0.4159, 0.6869, 0.2785], ["H", "1a", 0.4747, 0.7769, 0.803], ["H", "1a", 0.5237, 0.2194, 0.1962], ["H", "1a", 0.5886, 0.3134, 0.7201], ["H", "1a", 0.6963, 0.2832, 0.4233], ["H", "1a", 0.7091, 0.021, 0.7825], ["H", "1a", 0.7216, 0.7069, 0.4594], ["H", "1a", 0.726, 0.7974, 0.0222], ["H", "1a", 0.7762, 0.9521, 0.2918], ["H", "1a", 0.7836, 0.5463, 0.2072], ["H", "1a", 0.7914, 0.2798, 0.9815], ["H", "1a", 0.8034, 0.5682, 0.7798], ["H", "1a", 0.9015, 0.2142, 0.6851], ["H", "1a", 0.9726, 0.8023, 0.7243]]}}, "values": {"volume_Å3_per_atom": 8.3, "density_g_per_cm3": 3.3, "formation_energy_eV_per_atom": -1.156, "band_gap_eV": 0.37, "least_direct_gap_eV": 0.38, "magnetic_order": "ferrimagnetic", "net_spin_moment_μB_per_formula_unit": 0.0, "largest_atomic_spin_moment_μB": 3.41}, "notes_on_the_results": {"notes": ["Relaxed FeGe(OH)₆: space group P-1, 56 atoms in the primitive cell, 8.30 Å³ per atom, 3.30 g/cm³", "The crystal began in space group P1 with 56 atoms in the primitive cell, and ended within 0.03 Å of this higher symmetry.", "Neighbours: Fe1, Fe2, Fe3 and Fe4 have 6 O at 2.15 to 2.24 Å [FeO₆ octahedron, angles 84 to 96°]. Ge1, Ge2, Ge3 and Ge4 have 6 O at 1.96 to 1.99 Å [GeO₆ octahedron]. O1, O2, O3, O4, O5, O6, O7, O8, O9, O10, O11 and O12 have 1 H at 0.98 to 0.99 Å, 1 Ge at 1.96 to 1.99 Å and 1 Fe at 2.15 to 2.24 Å (Ge–O–Fe 135 to 140°). H1, H3, H4, H5, H6, H7, H8, H9, H10 and H12 have 1 O at 0.98 to 0.99 Å, and face 1 O at 1.79 to 1.95 Å (O–H···O 169 to 176°). H2 and H11 have 1 O at 0.98 Å, and face 1 O at 2.07 Å (O–H···O 170 to 172°). The shortest Fe–Ge distance is 3.84 Å.", "DFT ends in this structure both from the starting structure and from a learned potential's guess.", "Formation energy: −1.156 eV per atom, from ferromagnetic bcc Fe (space group Im-3m), Ge (space group Fd-3m), O₂ molecules and H₂ molecules.", "Magnetism: undecided, since a doubled cell would be over our limit of 80 atoms, and so no order that alternates from cell to cell was tried. The results here are for the lowest order that was found without doubling the cell, which is ferrimagnetic, with no net moment. There too, the lowest states are too close to rank with confidence. Its opposed Fe moments are equal, as in an antiferromagnet, and it counts as ferrimagnetic only because no symmetry relates their sites. Spins are opposed in all of the Fe1–Fe2 pairs at 5.45 Å and in all of the Fe3–Fe4 pairs at 5.45 Å. The moments within atomic spheres, whose radii are about 0.4 of each atom's shortest bond and so grow with it, are Fe4 3.41, Fe1 −3.38, Fe2 3.40, Fe3 −3.41 μB.", "This is the lowest state found from nine collinear starts. On the structure relaxed from parallel spins, rougher runs with fewer k-points give the states these energies in meV per Fe, by the share of pairs that are opposed: this order (all of Fe3–Fe4 at 5.44 Å, all of Fe1–Fe2 at 5.44 Å and none of Fe2–Fe4 at 5.46 Å), −1.4; none of Fe3–Fe4 at 5.44 Å, all of Fe1–Fe2 at 5.44 Å and none of Fe2–Fe4 at 5.46 Å, −1.2; none of Fe3–Fe4 at 5.44 Å, all of Fe1–Fe2 at 5.44 Å and all of Fe2–Fe4 at 5.46 Å, −1.2; parallel, 0. With each relaxed and with the full k-points, this state lies 1.5 meV per Fe below parallel spins. In the rougher runs, an opposed order at −1.2 meV per Fe has a gap in vdW-DF2 that is 0.15 eV wider than parallel spins'. The list leaves out further states, from −0.3 up.", "Band gap (vdW-DF2): 0.37 eV, from the top of the valence bands at the zone-boundary point k = (−0.5, 0.5, 0.5) in the spin of the negative moments to the bottom of the conduction bands at the zone-boundary point k = (0, 0.5, 0) in the other. The least direct gap within one spin is 0.38 eV, at the zone-boundary point k = (0, 0.5, 0). Here k is in the reciprocal axes of the conventional cell."]}, "run_times": {"this_calculation": ["The learned potential PET-OMat, first guess at the structure, which DFT may not use (56 atoms): 25 s on 4 vCPUs (AMD EPYC).", "VASP, vdW-DF2 single point, 13 runs (56 atoms): from 2.7 min (16 k-points, light settings) to 2.5 h (4×4×4 k-mesh, spin-polarised) on 32 vCPUs, summing to 11 h.", "The learned potential PET-OMat, finite-difference Hessian to precondition DFT's relaxation, 8 runs (56 atoms): 51 to 57 s each on 4 vCPUs (AMD EPYC), summing to 7.3 min.", "VASP, vdW-DF2 relaxation, 9 runs (56 atoms, spin-polarised): from 79 min (48 k-points, 3 steps) to 8.7 h (3×3×3 k-mesh, 16 steps) on 32 vCPUs, summing to 31 h.", "VASP, vdW-DF2 single point with band energies, 2 runs (56 atoms, 48 k-points, spin-polarised): 2.0 h (bands at 213 k-points) and 2.4 h (bands at 227 k-points) on 32 vCPUs (Intel Xeon).", "Together these used 1475 vCPU-hours."]}}